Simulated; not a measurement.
{"formula": "YbWF6", "space_group": "P-1", "property": "relaxed structure and formation energy", "method": {"name": "r²SCAN+U (U = 3 eV on W)", "program": "dft", "known_error": "On oxides and halides with a U in our tests, it missed measured formation enthalpies by 0.03 eV per atom and volumes by 1% on average."}, "notes": ["DFT took every step of the relaxation. No distortion of lower symmetry was looked for, except any that an order of spins or orbitals brings, so the crystal may be unstable against one.", "The values with spin–orbit coupling rest on a further run, with no atom moved and the spins started along c. All the others leave it out.", "The hull is built from a list of measured and predicted phases of these elements, in the same method. Most of those were relaxed by a learned potential and then loosely by DFT, which in a few left the potential's cell as it was.", "The energies of the metals with a U, and of O₂, F₂ and Cl₂, each have a shift that is fitted to measured formation enthalpies.", "In our tests on fluorides of Cr and Co, the method favoured the metal's higher valence by about 0.2 eV per metal atom, which bears on the energy above the hull.", "A label such as F1 counts that element's sites, in the structure's order.", "The formation energy is relative to fcc Yb, W's fitted energy and F₂'s fitted energy.", "r²SCAN binds trivalent Yb too weakly, by about 0.6 eV for each Yb atom beyond its usual error, and divalent YbCl₂ by 0.4, in our tests against measurement. It also puts Yb's filled 4f levels too high, which narrows the gap of a compound of divalent Yb or closes it.", "Its two gaps alone don't show whether spin–orbit coupling has inverted the bands.", "The formation energy isn't corrected for spin–orbit coupling.", "The magnetic orders were compared without spin–orbit coupling, which is strong on W, and can change which is lowest.", "r²SCAN+U can choose the wrong magnetic order, or give one to a crystal that really has none."], "caution": "Some of these results are doubtful; see the notes after them.", "values": {"formation_energy_eV_per_atom": -3.302, "energy_above_hull_meV_per_atom": 14, "band_gap_eV": 0.0, "states_at_fermi_level_per_eV_per_atom": 0.59, "unenhanced_sommerfeld_coefficient_mJ_per_K2_per_mol_of_atoms": 1.4, "density_g_per_cm3": 5.83, "volume_Å3_per_atom": 16.77, "magnetic_order": "ferrimagnetic", "kind_of_order_is_decided_in_this_method": false, "net_moment_μB_per_formula_unit": 2.0, "band_gap_with_spin_orbit_eV": 0.06, "dimensions_of_bonding": 3, "is_polar": false, "nearest_neighbours_Å": {"W–F": 2.04, "Yb–F": 2.17}, "neighbours": {"Yb": "6 F (2 at 2.17 and 4 at 2.18 Å) [YbF₆ octahedron]", "W": "6 F (4 at 2.04 and 2 at 2.06 Å) [WF₆ octahedron]", "F1": "1 W at 2.04 Å and 1 Yb at 2.18 Å", "F2": "1 W at 2.06 Å and 1 Yb at 2.17 Å", "F3": "1 W at 2.04 Å and 1 Yb at 2.18 Å"}, "lowest_mixture_of_other_formulas": [{"formula": "WF3", "space_group": "R-3c", "share_of_atoms": 0.5, "formation_energy_eV_per_atom": -2.493, "structure_is_from": "our own calculations"}, {"formula": "YbF3", "space_group": "Pnma", "share_of_atoms": 0.5, "formation_energy_eV_per_atom": -4.139, "structure_is_from": "the Materials Project"}], "energy_above_that_mixture_meV_per_atom": 14}, "structure": {"cell": {"a": 5.541, "b": 5.592, "c": 5.876, "alpha": 62.86, "beta": 62.16, "gamma": 60.69}, "sites": [["Yb", "1a", 0, 0, 0], ["W", "1h", 0.5, 0.5, 0.5], ["F", "2i", 0.162, 0.3544, 0.7488], ["F", "2i", 0.2586, 0.8399, 0.2592], ["F", "2i", 0.3654, 0.7416, 0.7411]], "relaxed_in": "r²SCAN+U (U = 3 eV on W)", "before_relaxation": {"source": "a calculated one from the Open Quantum Materials Database", "space_group": "P-1", "cell": {"a": 4.881, "b": 4.927, "c": 5.551, "alpha": 65.24, "beta": 64.44, "gamma": 60.44}, "sites": [["Yb", "1a", 0, 0, 0], ["W", "1h", 0.5, 0.5, 0.5], ["F", "2i", 0.0864, 0.4429, 0.746], ["F", "2i", 0.2744, 0.9128, 0.2622], ["F", "2i", 0.4548, 0.7283, 0.7413]]}}, "notes_on_the_results": {"notes": ["The states at the Fermi level are averaged over about 0.1 eV. Its bands overlap so little that this average may be what gives it most of them, so they and the Sommerfeld coefficient are only rough.", "The crystal's relaxation moved far from the starting structure.", "Through its 6 F, Yb shares corners with 6 W. Through its 6 F, W shares corners with 6 Yb.", "Started from a learned potential's guess instead, DFT relaxes the crystal into another form, which isn't clearly lower.", "No other structure of this formula was found to lie lower.", "The magnetic order is undecided, since the lowest states are too close to rank with confidence.", "Occupations of the d shells' natural orbitals, out of 1 for each spin, with U = 3 eV on W: W, majority 0.99, 0.98, 0.81, 0.23, 0.22 and minority 0.20 × 2, 0.09 × 3.", "The electrons with a U may settle in several states, and this is the lowest that a search found in this cell.", "Any gap is under 0.05 eV, as the valence and conduction bands touch or nearly do. They are at most 0.03 eV apart.", "The crystal comes out as a metal with its U, which suits insulators: a U favours moments, and an order of charges or orbitals that would open a gap can be missed."]}, "run_times": {"relaxation_and_ground_state": ["The learned potential PET-MAD, first guess at the structure, which DFT may not use (8 atoms): 17 s on 4 vCPUs (AMD EPYC).", "r²SCAN+U single point, 10 runs: from 55 s (8 atoms, 48 k-points, spin-polarised, light settings) to 16 min (8 atoms, 100 k-points, spin-polarised) on 4 vCPUs, summing to 42 min.", "r²SCAN+U single point, 53 runs (spin-polarised): from 29 s (16 atoms, 168 k-points, light settings) to 21 min (16 atoms, 105 k-points, light settings) on 16 vCPUs, summing to 3.9 h.", "r²SCAN+U single point, 8 runs (16 atoms, spin-polarised): from 10 min (336 k-points) to 37 min (405 k-points) on 32 vCPUs, summing to 3.6 h.", "r²SCAN+U search for the lowest filling of the orbitals, 5 runs (spin-polarised, light settings): from 2.9 min (8 atoms, 3×3×3 k-mesh) to 11 min (16 atoms, 12 k-points) on 4 vCPUs, summing to 29 min.", "r²SCAN+U relaxation, with its SCF unconverged, 32 runs (spin-polarised): from 26 s (8 atoms, 168 k-points) to 35 min (16 atoms, 336 k-points) on 16 vCPUs, summing to 3.0 h.", "r²SCAN+U relaxation, with its SCF unconverged (16 atoms, 144 k-points, spin-polarised): 4.7 min on 32 vCPUs (Intel Xeon).", "r²SCAN+U relaxation, unconverged (8 atoms, 294 k-points, spin-polarised, 30 steps): 74 min on 16 vCPUs (Intel Xeon).", "r²SCAN+U relaxation, unconverged, 4 runs (spin-polarised): from 1.9 h (8 atoms, 810 k-points, 30 steps) to 3.8 h (16 atoms, 150 k-points, 40 steps) on 32 vCPUs (Intel Xeon), summing to 11 h.", "r²SCAN+U relaxation, 12 runs (spin-polarised): from 98 s (8 atoms, 5×5×5 k-mesh, 2 steps) to 92 min (8 atoms, 7×7×7 k-mesh, 24 steps) on 16 vCPUs, summing to 6.4 h.", "r²SCAN+U relaxation, 15 runs (spin-polarised): from 14 min (16 atoms, 144 k-points, 6 steps) to 4.8 h (16 atoms, 405 k-points, 18 steps) on 32 vCPUs, summing to 31 h.", "r²SCAN+U relaxation, stopped by an error, 2 runs (8 atoms, spin-polarised): 72 min (294 k-points, 30 steps) and 3.1 h (7×7×7 k-mesh, 40 steps) on 16 vCPUs (Intel Xeon).", "r²SCAN+U single point, with its SCF unconverged, 7 runs (16 atoms, spin-polarised): from 4.5 min (405 k-points) to 27 min (108 k-points, light settings) on 16 vCPUs, summing to 92 min.", "r²SCAN+U single point with band energies, 2 runs (8 atoms, 810 k-points, spin-polarised): 4.7 min (bands at 828 k-points) and 12 min (bands at 36 k-points) on 16 vCPUs (Intel Xeon).", "r²SCAN+U single point with density of states (8 atoms, 150 k-points, 1,200-point k-mesh for the density of states, spin-polarised): 2.6 min on 16 vCPUs (Intel Xeon).", "r²SCAN+U+SOC single point with density of states (8 atoms, 150 k-points, 1,200-point k-mesh for the density of states): 35 min on 16 vCPUs (Intel Xeon).", "r²SCAN+U+SOC single point with band energies, 2 runs (8 atoms, 150 k-points): 18 min (bands at 20 k-points) and 23 min (with a search for the band edges over many further k-points) on 16 vCPUs (Intel Xeon).", "Together these used 1823 vCPU-hours."]}}